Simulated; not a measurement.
{"formula": "ZrPd2", "space_group": "I4/mmm", "property": "surface energy and work function", "of": {"face": "(1 1 0)", "termination": "ZrPd2, with ZrPd2 at 2.43 Å beneath it as cut"}, "method": {"name": "r²SCAN on a slab", "program": "dft", "known_error": "In our r²SCAN tests, work functions were 0.2 eV too low on average and up to 0.7 (37 faces of 16 crystals), and five elements' mean surface energies within 21% of measurement; compounds' are untested."}, "notes": ["The surface stress is rough: in our test on one face of a metal, it went from 0.8 to 1.9 N/m with the mesh and the thickness.", "The cut breaks 18.9 Zr–Pd (2.81 Å), 9.5 Pd–Pd (2.87 Å) and 9.5 Zr–Zr (3.44 Å) bonds per nm², for the two new faces together.", "The slab is bare and stoichiometric. A learned potential (PET-OMat) chose its cut and starting positions, from which r²SCAN relaxed it. A reconstruction may have been missed, and no other thickness was tried."], "structure": {"cell": {"a": 3.443, "c": 8.688}, "sites": [["Zr", "2a", 0, 0, 0], ["Pd", "4e", 0, 0, 0.3376]], "relaxed_in": "r²SCAN", "starting_structure": "a calculated one from the Materials Project", "slab": {"atoms": 18, "thickness_A": 14.6, "surface_cell": {"a": 4.87, "b": 4.98, "gamma": 119.3}}}, "values": {"surface_energy_J_per_m2": 1.51, "work_function_eV": 4.07, "tensile_surface_stress_averaged_over_directions_N_per_m": 1.2, "outer_atoms_move_out_from_slab_middle_A": {"Pd": -0.11, "Zr": -0.06}}, "ground_state": {"method": "r²SCAN", "program": "dft", "energy_above_hull_meV_per_atom": 12, "magnetic_order": "none"}, "run_times": {"this_property": ["The learned potential PET-OMat, first guess at the structure, which DFT may not use (3 atoms): 11 s on 4 vCPUs (AMD EPYC).", "The learned potential PET-OMat, screening and relaxations of candidate slabs, 3 runs (at most 112 atoms): from 16 s (1 face) to 61 s (12 faces) on 16 vCPUs, summing to 1.7 min.", "r²SCAN relaxation in a fixed cell, 3 runs (cell with vacuum, 4 steps): from 13 s (18 atoms, 64 k-points) to 23 s (15 atoms, 121 k-points) on 16 vCPUs (AMD EPYC), summing to 49 s.", "r²SCAN single point, 2 runs (cell with vacuum): 25 s (18 atoms, 144 k-points) and 25 s (15 atoms, 256 k-points) on 16 vCPUs (AMD EPYC).", "r²SCAN single point, 4 runs: from 30 s (3 atoms, 3,840 k-points) to 44 s (3 atoms, 5,376 k-points) on 4 vCPUs (AMD EPYC), summing to 2.4 min.", "Together these used 64 vCPU-minutes.", "These runs were for 3 cuts of its faces together."]}}